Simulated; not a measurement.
{"formula": "CdZnSn2As4", "space_group": "I-4", "property": "lattice thermal conductivity", "of": {"temperature_K": 600}, "method": {"name": "the phonons' Boltzmann equation with three-phonon, four-phonon and isotope scattering, and wave-like tunnelling between branches, on forces from r²SCAN+rVV10", "program": "The DFT code, phono3py 4.13 and FourPhonon 1.3, with our own scripts for the force constants", "known_error": "In our test of r²SCAN near 300 K on 44 crystals that are bonded in three dimensions, it lay typically 13% above single crystals' measured values and 50% above polycrystals', and one in ten was off by a factor of 2."}, "notes": ["Cd and Zn are ordered here on sites with like surroundings, over which a real sample may mix them at random. The conductivity is the ordered model's. Scattering by disorder is left out, so the disordered alloy's may be several times lower, above all where it mixes unlike masses.", "The conductivity is a mean over directions, for the perfect lattice as it is at 0 K, whether or not that survives to this temperature.", "The force constants were fitted to the forces in 178 randomly displaced supercells, without the long-range forces of Born charges, for which the crystal's gap in r²SCAN+rVV10 is too narrow.", "The strongest bonds set the cubic forces' share, which says little of a loosely held atom.", "The carriers' medians are weighted by the heat that each mode carries, and that of the free path needn't be the product of the other two. These medians follow whichever modes still carry the heat, so more scattering can raise them.", "Branches are counted from the lowest at each wavevector.", "The phonons' mesh has 1,210 wavevectors, and a listed mode's share of the heat is that of all its equivalent wavevectors together. The modes nearest Γ also stand for the longer waves that the mesh misses, so their shares, and those of the lowest frequencies, depend on the mesh. The four-phonon rates are sampled at random, so the lifetime and share of a mode that is scattered mostly that way can be far off.", "Tunnelling between branches is in the conductivity, and is left out of the shares of the heat and of the medians.", "The grains' walls are taken to scatter every phonon. The values by axis within one grain have the bulk crystal's tunnelling.", "An element's sites are numbered in the order in which the structure lists them.", "Wavevectors q are in the reciprocal axes of the conventional cell.", "The values leave out spin–orbit coupling.", "The remaining notes are on the crystal's structure and ground state.", "The ground state's two gaps alone don't show whether spin–orbit coupling has inverted the bands."], "caution": "The crystal's structure or ground state is in some doubt; see the notes after the results.", "values": {"conductivity_W_per_m_K": 4.5, "conductivity_by_axis_W_per_m_K": {"a": 4.5, "b": 4.5, "c": 4.5}, "isotopically_pure_conductivity_W_per_m_K": 4.5, "conductivity_in_100_nm_grains_W_per_m_K": 2.3, "conductivity_by_axis_within_one_100_nm_grain_W_per_m_K": {"a": 2.3, "b": 2.3, "c": 2.2}, "frequency_below_which_heat_is_carried_in_100_nm_grains_cm-1": {"50%": 42, "90%": 104}, "percent_of_heat_by_the_lowest_three_branches_in_100_nm_grains": 64, "lattice_thermal_diffusivity_mm2_per_s": 2.9, "isochoric_heat_capacity_MJ_per_m3_K": 1.55, "heat_carriers": {"median_free_path_nm": 120, "median_speed_km_per_s": 2.2, "median_lifetime_ps": 49, "percent_of_heat_capacity_that_carries_half_the_heat": 0.5}, "frequency_below_which_heat_is_carried_cm-1": {"50%": 32, "90%": 83}, "percent_of_heat_by_frequency_cm-1": {"0 to 20": 28, "20 to 40": 40, "40 to 60": 16, "60 to 80": 6, "80 to 100": 4, "100 to 120": 4, "over 120": 3}, "percent_of_heat_by_branch": {"1": 31, "2": 29, "3": 21, "4": 2, "5": 2, "6": 2, "7 to 24": 14}, "modes_that_carry_the_most_heat": [{"branch": 2, "at": "q = (1/11, 0, 0)", "equivalent_wavevectors": 4, "frequency_cm-1": 13, "speed_km_per_s": 2.5, "lifetime_ps": 260, "percent_of_heat": 4.3}, {"branch": 3, "at": "q = (1/11, 0, 0)", "equivalent_wavevectors": 4, "frequency_cm-1": 20, "speed_km_per_s": 3.9, "lifetime_ps": 110, "percent_of_heat": 4.3}, {"branch": 3, "at": "q = (1/11, 0, 1/5)", "equivalent_wavevectors": 8, "frequency_cm-1": 33, "speed_km_per_s": 4.1, "lifetime_ps": 49, "percent_of_heat": 4.0}, {"branch": 3, "at": "q = (0, 0, 1/5)", "equivalent_wavevectors": 2, "frequency_cm-1": 22, "speed_km_per_s": 3.9, "lifetime_ps": 150, "percent_of_heat": 3.4}, {"branch": 2, "at": "q = (1/11, 0, 1/5)", "equivalent_wavevectors": 8, "frequency_cm-1": 19, "speed_km_per_s": 2.5, "lifetime_ps": 100, "percent_of_heat": 3.1}, {"branch": 1, "at": "q = (1/11, 0, 0)", "equivalent_wavevectors": 4, "frequency_cm-1": 13, "speed_km_per_s": 2.5, "lifetime_ps": 190, "percent_of_heat": 3.1}, {"branch": 3, "at": "q = (1/11, 1/11, 0)", "equivalent_wavevectors": 4, "frequency_cm-1": 31, "speed_km_per_s": 4.1, "lifetime_ps": 74, "percent_of_heat": 2.9}, {"branch": 1, "at": "q = (1/11, 0, 1/5)", "equivalent_wavevectors": 8, "frequency_cm-1": 13, "speed_km_per_s": 1.8, "lifetime_ps": 180, "percent_of_heat": 2.7}], "heat_capacity_weighted_anharmonic_linewidth_percent_of_frequency": 3.0, "cubic_forces_at_classical_thermal_displacements_percent_of_harmonic": 26, "four_phonon_percent_of_heat_carrying_phonons_scattering": 24, "tunnelling_percent_of_conductivity": 3}, "structure": {"cell": {"a": 5.968, "c": 11.874}, "sites": [["Cd", "2a", 0, 0, 0], ["Zn", "2c", 0, 0.5, 0.25], ["Sn", "2b", 0, 0, 0.5], ["Sn", "2d", 0, 0.5, 0.75], ["As", "8g", 0.2376, 0.26, 0.3698]], "relaxed_in": "r²SCAN+rVV10", "starting_structure": "a calculated one from the Open Quantum Materials Database"}, "ground_state": {"method": "r²SCAN+rVV10", "program": "dft", "energy_above_hull_meV_per_atom": 6, "magnetic_order": "none"}, "notes_on_the_results": {"notes": ["The conductivity would be 35% higher without four-phonon scattering, and 1% lower in the relaxation-time approximation.", "Our own correction for the longest sound waves, which phono3py's mesh samples poorly, gives 15% of the conductivity.", "Tunnelling isn't calculated again for the mean values without four-phonon scattering, with one isotope of each element and in grains, but is held at 0.15 W/(m K).", "By the fitted force constants, the lowest optical mode at Γ is 51 cm⁻¹, moving the atoms mostly perpendicular to c, with 33% of its kinetic energy on As, 32% on Cd, 20% on Sn (15% on Sn2) and 15% on Zn; and the lowest mode of the waves that double the cell, at q = (1/2, 1/2, 0), is 40 cm⁻¹, moving the atoms mostly perpendicular to c, with 42% of its kinetic energy on Cd, 34% on As and 22% on Sn (22% on Sn1).", "A separate calculation of its harmonic spectrum, by frozen waves, found no imaginary mode at its own wavevectors.", "The remaining notes are on the crystal's structure and ground state.", "In r²SCAN+rVV10, a gap as narrow as this crystal's is often half the real one, or less."]}, "run_times": {"this_property": ["Drawing of randomly displaced supercells: 1 s on 4 vCPUs (AMD EPYC).", "r²SCAN+rVV10 single point, 182 runs: from 14 s (24 atoms, 32 k-points) to 89 s (40 atoms, 60 k-points) on 16 vCPUs (AMD EPYC), summing to 88 min.", "phono3py and FourPhonon, phonon Boltzmann transport with three-phonon scattering and randomly sampled four-phonon processes, after a fit of force constants to given forces (8 atoms, 1,210 three-phonon q-points): 4.3 min on 16 vCPUs (Intel Xeon).", "Together these used 24 vCPU-hours."]}}